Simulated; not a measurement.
{"formula": "Sc6CSe3S2", "space_group": "C2/m", "property": "orbital make-up of the electronic states", "method": {"name": "r²SCAN, with Löwdin's projections of the states", "program": "our DFT code", "known_error": "In our tests on 61 crystals, our DFT code and VASP agreed within 0.05 eV on a centre and 1 point on a share nine times in ten, but another choice of orbitals often changes a share by 10 to 60% of itself, and typically moves a centre by 0.1 eV, or by 0.3 for an early metal's d and 0.7 for a metal's p."}, "notes": ["Our DFT code projects the states on free atoms' orbitals, made orthogonal by Löwdin's method, and our own script averages over energy, so counts and shares are approximate.", "A shell's centre is the mean energy of the middle 80% of its filled states, over all its element's atoms, and its marks are the means around their 10% and 90% points. Its count includes its share of the bonds, so a formally empty shell has one too.", "Energies are from the Fermi level, and states are counted down to −17 eV. A shell may have gaps between its marks, so its centre is a mean and needn't be a level. Weight in a distant band can pull a mark far out, and the centre too.", "Densities of states are of both spins, and are converged to about 5%, except beside narrow peaks and in dips. Those at the Fermi level are averaged over about 0.1 eV, so beside a steep edge they take in its tail.", "The rest of the states lies in shells that aren't named, such as most elements' outer s, or in no orbital, as between the atoms. Most metals' empty p shells aren't projected on, so their neighbours' counts and shares take in part of that weight.", "The d shell of Sc is wide enough to take in part of the neighbours' states, so its weight in the filled states and at the Fermi level can be too high.", "These states are calculated without spin–orbit coupling, which would split Se 4p."], "values": {"filled_shells": {"Sc 3d": {"electrons_per_atom": 1.9, "centre_eV": -3.35, "lower_mark_eV": null, "upper_mark_eV": -0.2}, "C 2p": {"electrons_per_atom": 3.5, "centre_eV": -2.98, "lower_mark_eV": -4.0, "upper_mark_eV": -2.7}, "Se 4p": {"electrons_per_atom": 4.8, "centre_eV": -4.62, "lower_mark_eV": -6.3, "upper_mark_eV": -3.2}, "S 3p": {"electrons_per_atom": 4.8, "centre_eV": -5.56, "lower_mark_eV": -6.7, "upper_mark_eV": -4.1}}, "states_at_the_fermi_level_per_eV_per_atom": 0.43, "mean_states_per_eV_per_atom_in_ranges_from_the_fermi_level": {"−1.5 to 0 eV": 0.22, "−0.3 to 0 eV": 0.43, "0 to 0.3 eV": 0.44, "0 to 1.5 eV": 0.66}, "shares_at_the_fermi_level_percent": {"Sc 3d": 89, "Se 4p": 4, "S 3p": 2, "C 2p": 1, "the rest": 5}, "states_at_the_fermi_level_per_eV_per_atom_of_its_element": {"Sc 3d": 0.76, "C 2p": 0.043, "Se 4p": 0.063, "S 3p": 0.039}}, "structure": {"cell": {"a": 6.407, "b": 11.086, "c": 6.509, "beta": 109.05}, "sites": [["Sc", "4i", 0.2279, 0, 0.7845], ["Sc", "8j", 0.2205, 0.1502, 0.2115], ["C", "2a", 0, 0, 0], ["Se", "2d", 0, 0.5, 0.5], ["Se", "4h", 0, 0.1726, 0.5], ["S", "4g", 0, 0.3341, 0]], "relaxed_in": "r²SCAN", "starting_structure": "a calculated one from the Alexandria database"}, "ground_state": {"method": "r²SCAN", "program": "our DFT code", "energy_above_hull_meV_per_atom": 0, "magnetic_order": "none"}, "notes_on_the_results": {"notes": ["Part of Sc 3d lies far down, among the s bands, which pull its lower mark down to −9.2 eV, so that isn't given as a value.", "Within 1.5 eV of the Fermi level the density of states, per eV and atom and averaged over about 0.1 eV, is highest (1.29) at the upper end of that range. Unaveraged, it is under 0.002, as in a gap or a very light band, from about −2.12 to −1.47 eV."]}, "run_times": {"this_property": ["Our DFT code, r²SCAN single point with density of states (12 atoms, 294 k-points, 1,859-point k-mesh for the density of states): 54 s on 16 vCPUs (AMD EPYC)."]}}